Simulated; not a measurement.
{"formula": "CaCu2S2", "space_group": "P-3m1", "property": "effective masses", "method": {"name": "r²SCAN without spin–orbit coupling or phonons, as the bare bands' conductivity masses, averaged over each edge's carriers at 300 K", "program": "The DFT code and BoltzTraP2 26.3.1", "known_error": "In our tests against HSE06 with spin–orbit coupling, r²SCAN's mean masses were 8% off for the electrons of 12 semiconductors and 13% off for the holes of nine, which were mostly too light."}, "notes": ["A carrier's mass is the harmonic mean over directions.", "The distance to the next band is the least at one k-point, among the states within 0.1 eV of the edge.", "Spin–orbit coupling splits a degenerate valence top, and can make the holes' density-of-states mass lighter.", "The remaining notes are on the crystal's structure and ground state.", "r²SCAN puts Cu's and Ag's filled d levels too high, so such a compound's gap is typically 0.6 to 1.1 eV too narrow, and can close."], "caution": "The crystal's structure or ground state is in some doubt; see the notes after the results.", "structure": {"cell": {"a": 3.894, "c": 6.505}, "sites": [["Ca", "1a", 0, 0, 0], ["Cu", "2d", "1/3", "2/3", 0.3743], ["S", "2d", "1/3", "2/3", 0.7412]], "relaxed_in": "r²SCAN", "starting_structure": "a measured one from the Crystallography Open Database"}, "values": {"electron_mass_mₑ": 0.24, "electron_masses_by_direction_mₑ": {"in the ab plane": 0.25, "along c": 0.21}, "electron_density_of_states_mass_mₑ": 0.23, "effective_density_of_conduction_states_at_300_K_per_cm3": 2.7e+18, "conduction_bottom_at": "Γ", "distance_to_the_next_conduction_band_eV": 0.86, "hole_mass_mₑ": 0.83, "hole_masses_by_direction_mₑ": {"in the ab plane": 0.69, "along c": 1.4}, "hole_density_of_states_mass_mₑ": 1.5, "effective_density_of_valence_states_at_300_K_per_cm3": 4.5e+19, "valence_top_at": "Γ", "distance_to_the_next_valence_band_eV": 0.0}, "ground_state": {"method": "r²SCAN", "program": "dft", "energy_above_hull_meV_per_atom": 17, "magnetic_order": "none"}, "notes_on_the_results": {"notes": ["Two bands meet at the valence top.", "The remaining notes are on the crystal's structure and ground state.", "Only estimates put some other structures of this formula higher, so one may still be lower. They rest partly on a stored DFT result in the DFT code's r²SCAN+rVV10, shifted by a fit to the scale of the DFT code's r²SCAN, and partly on a structure that a learned potential relaxed, and DFT didn't."]}, "run_times": {"this_property": ["r²SCAN single point with band energies, 5 runs (5 atoms, 144 k-points): from 4 s (bands at 82 k-points) to 8 s (bands at 320 k-points) on 4 vCPUs (AMD EPYC), summing to 28 s.", "BoltzTraP2, band interpolation and Boltzmann transport (5 atoms, 4 bands, 344 irreducible k-points): 9 s on 4 vCPUs (AMD EPYC).", "Together these used 2.5 vCPU-minutes."]}}